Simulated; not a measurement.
{"formula": "Cu2Al2TeS3", "space_group": "C2", "property": "surface energy and band edges", "of": {"face": "(0 0 1)", "terminations": ["Cu, with Te at 0.68 Å beneath it as cut", "S, with Al at 0.69 Å beneath it as cut"]}, "method": {"name": "r²SCAN on a slab, with HSE06 for the band edges that are marked so", "program": "dft", "known_error": "In our tests on ten faces, ionisation energies were on average 0.4 eV off in HSE06 and 0.8 in r²SCAN, and up to 1.1 and 1.7 too low (MgO), and seven faces' affinities 0.3 and 0.4 eV off on average, and up to 0.9 and 1.2; the surface energy is untested."}, "notes": ["The cut breaks 9.1 Cu–S (2.31 to 2.34 Å) and 3.0 Al–Te (2.57 Å) bonds per nm², for the two new faces together.", "The slab's two sides differ, so its energy and stress are their means, and any pair of numbers is in the order of the terminations.", "The slab is bare and stoichiometric. A learned potential (PET-OMat) chose its cut and starting positions, from which r²SCAN relaxed it, with its middle held. A reconstruction may have been missed.", "The values leave out spin–orbit coupling.", "The remaining notes are on the crystal's structure and ground state.", "r²SCAN puts Cu's and Ag's filled d levels too high, so such a compound's gap is typically 0.6 to 1.1 eV too narrow, and can close."], "caution": "Some of these results are doubtful; see the notes after them.", "structure": {"cell": {"a": 12.073, "b": 5.477, "c": 5.485, "beta": 116.09}, "sites": [["Cu", "4c", 0.1373, 0, 0.8612], ["Al", "4c", 0.1321, 0.5441, 0.4006], ["Te", "2a", 0, 0.2658, 0], ["S", "2b", 0, 0.7727, 0.5], ["S", "4c", 0.25, 0.2785, 0.7402]], "relaxed_in": "r²SCAN", "starting_structure": "a calculated one from the Open Quantum Materials Database", "slab": {"atoms": 40, "thickness_A": 24.6, "surface_cell": {"a": 5.48, "b": 6.63, "gamma": 65.6}}}, "values": {"mean_surface_energy_J_per_m2": 0.45, "ionisation_energy_eV": [5.14, 5.72], "electron_affinity_eV": [3.53, 4.1], "ionisation_energy_hse06_eV": [5.8, 6.35], "electron_affinity_hse06_eV": [3.42, 3.97], "mean_tensile_surface_stress_averaged_over_directions_N_per_m": 0.5, "outer_atoms_move_out_from_slab_middle_A": [{"Cu": -1.01}, {"S": -0.09}]}, "ground_state": {"method": "r²SCAN", "program": "dft", "energy_above_hull_meV_per_atom": 46, "magnetic_order": "none"}, "notes_on_the_results": {"notes": ["Relaxing moves Cu atoms by up to 1.3 Å, so the values are of a face that has rearranged, and may no longer end as it was cut."]}, "run_times": {"this_property": ["The learned potential PET-OMat, first guess at the structure, which DFT may not use (8 atoms): 10 s on 4 vCPUs (AMD EPYC).", "The learned potential PET-OMat, screening and relaxations of candidate slabs, 4 runs (at most 128 atoms): from 49 s (1 face) to 4.3 min (15 faces) on 16 vCPUs, summing to 6.9 min.", "r²SCAN single point, 11 runs: from 12 s (8 atoms, 80 k-points) to 96 s (40 atoms, 16 k-points, cell with vacuum) on 4 vCPUs, summing to 7.2 min.", "r²SCAN single point, 6 runs (cell with vacuum): from 15 s (24 atoms, 12 k-points) to 44 s (40 atoms, 16 k-points) on 16 vCPUs (Intel Xeon), summing to 2.3 min.", "r²SCAN single point, 4 runs: from 8 s (8 atoms, 84 k-points) to 90 s (24 atoms, 16 k-points, cell with vacuum) on 4 vCPUs, summing to 2.0 min.", "r²SCAN relaxation in a fixed cell (24 atoms, 9 k-points, cell with vacuum, 4 steps): 17 s on 16 vCPUs (AMD EPYC).", "r²SCAN relaxation in a fixed cell (40 atoms, 9 k-points, cell with vacuum, 6 steps): 82 s on 4 vCPUs (AMD EPYC).", "r²SCAN relaxation in a fixed cell, 6 runs (9 k-points, cell with vacuum): from 14 s (24 atoms, 5 steps) to 45 s (40 atoms, 6 steps) on 16 vCPUs (Intel Xeon), summing to 2.6 min.", "r²SCAN single point with band energies, 3 runs: from 4 s (8 atoms, 50 k-points, bands at 1 k-point) to 1.7 min (40 atoms, 16 k-points, bands at 29 k-points, cell with vacuum) on 4 vCPUs, summing to 1.9 min.", "r²SCAN single point with band energies, 3 runs (40 atoms, 12 k-points, cell with vacuum): from 44 s to 55 s (both of those: bands at 20 k-points) on 16 vCPUs (Intel Xeon), summing to 2.5 min.", "HSE06 single point with band energies (8 atoms, 60 k-points, bands at 4 k-points): 18 s on 16 vCPUs (Intel Xeon).", "HSE06 single point, 4 runs (24 atoms, cell with vacuum): from 38 s (4 k-points) to 51 s (6 k-points) on 16 vCPUs (Intel Xeon), summing to 2.9 min.", "Together these used 5.6 vCPU-hours.", "These runs were for 5 cuts of its faces together."]}}